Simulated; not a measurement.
{"formula": "BaAg2Hg2O4", "space_group": "P4/nbm", "property": "large polarons", "method": {"name": "r²SCAN, by Fröhlich's model and Feynman's solution of it, from the band masses, the Born charges and the vibrations at Γ", "program": "dft", "known_error": "In our tests on six simple semiconductors and halides, the electrons' coupling lay within 20% of the value that follows from measurements in five (listed by Devreese, arXiv:cond-mat/0004497) and was half of it in CuCl (whose measured phonon we took from memory), and holes, edges of d or f bands and compounds of Pb, Bi or Po weren't tested."}, "notes": ["Spin–orbit coupling is left out. Where an edge is made of the levels of Hg, other than s levels, it can change that carrier's mass severalfold, and the other values change with the mass.", "Masses are in electron masses, at the polar phonons' energy from each band edge, and α is the Fröhlich coupling. The model leaves out short-range forces, which can trap a carrier whatever its α.", "The remaining notes are on the crystal's structure and ground state.", "r²SCAN puts Cu's and Ag's filled d levels too high, so such a compound's gap is typically 0.8 to 1.5 eV too narrow, and can close."], "caution": "Some of these results are doubtful; see the notes after them.", "values": {"electron_frohlich_coupling": 1.07, "electron_polaron_binding_meV": 32, "electron_polaron_mass_m_e": 0.4, "hole_frohlich_coupling": 2.33, "hole_polaron_binding_meV": 72, "hole_polaron_mass_m_e": 2.4, "mean_longitudinal_polar_phonon_meV": 30}, "structure": {"origin_choice": 2, "cell": {"a": 6.821, "c": 7.091}, "sites": [["Ag", "4e", 0, 0, 0], ["Ba", "2b", 0.25, 0.25, 0.5], ["Hg", "4h", 0.75, 0.25, 0.2795], ["O", "8m", 0.0419, 0.9581, 0.2887]], "relaxed_in": "r²SCAN", "starting_structure": "a measured one from the Crystallography Open Database"}, "ground_state": {"method": "r²SCAN", "program": "dft", "energy_above_hull_meV_per_atom": 0, "magnetic_order": "none"}, "notes_on_the_results": {"notes": ["ε∞ is 5.48 and ε₀ is 9.93, and 1/ε∞ − 1/ε₀, as a mean over directions, is 0.0817. The longitudinal polar modes that screen most lie between 12 and 76 meV. One mean stands for them only roughly.", "Electrons, at Γ: the conductivity mass is 0.33, and α uses ⟨√m⟩² = 0.33. Summed over the polar modes, α is 1.07, and with a mean phonon of 30 meV the length √(ħ/2mω) is 19.7 Å. The polaron is bound by 32.3 meV, and its mass is 0.40.", "Holes, at Z: the conductivity mass is 1.4, and α uses ⟨√m⟩² = 1.6. Summed over the polar modes, α is 2.33, and with a mean phonon of 30 meV the length √(ħ/2mω) is 9.0 Å. The polaron is bound by 71.7 meV, and its mass is 2.4. With the band's anisotropy, the coupling is taken to add to the polaron's mass as α = 2.65 would in a round band. By direction and band, the masses run from about 0.76 to 2.5 or more, so one mass stands for them only roughly.", "With so narrow a calculated gap, ε∞ and a light band's mass can be far off, and the polarons' values with them."]}, "run_times": {"this_property": ["r²SCAN DFPT Γ-point phonons, permittivity and Born charges with their ground state (18 atoms, 48 k-points, further k-points of its own for the field's response): 72 s on 16 vCPUs (Intel Xeon).", "r²SCAN single point with band energies, 2 runs (18 atoms, 36 k-points, bands at 49 k-points): 12 to 17 s each on 16 vCPUs (Intel Xeon).", "Together these used 27 vCPU-minutes."]}}